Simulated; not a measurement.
{"conductor": "TiSi2 (C54)", "space_group": "Fddd", "boundary": "(113) twin boundary", "disorientation_deg": 69, "guest": "Cl in place of Ti", "series": ["The resistance that guests add to the (113) twin boundary of TiSi2 (C54)", "The resistance that Cl adds to conductors' grain boundaries"], "method": "Landauer transmission at zero bias between two semi-infinite perfect crystals, from plane-wave PAW DFT in our DFT code, in r²SCAN, PBEsol and LAK (the meta-GGA of Lebeda, Aschebrock and Kümmel), all on one structure. The junction's potential comes from a slab of 256 atoms, with about 15 Å or more of each crystal, k-points that span 38 Å or more, a Gaussian smearing of 0.1 eV and no search for lower electronic states. Each crystal's potential comes from a bulk run of its own. The plane waves fade out smoothly around 360 eV in r²SCAN, 390 eV in PBEsol and 570 eV in LAK. The conductance per area, G, is averaged over the electrons' energies at 300 K, with the atoms at rest, and is summed over 388 inequivalent k-points in r²SCAN, which the program refined. With G₁ and G₂ the perfect crystals' ballistic conductances, the specific resistance is 1/G − (1/G₁ + 1/G₂)/2, a formula that takes the arriving electrons' directions to be randomised. 1 fΩ m² is 10⁻¹⁵ Ω m². Those sizes and methods are of the cell with 1.4 guests per nm². The clean boundary has the same cutoffs, in its own repeat.", "structure_found_by": "The clean boundary is flat, ordered and at 0 K. 7,218 trials on interatomic potentials, ranked by the learned potential PET-MAD, proposed its forms, at the crystal's own composition. r²SCAN relaxed the best in a periodic bicrystal, whose boundaries are about 14 Å apart, and this is the lowest that ended soundly, or the simplest that ties with it. It was then set between two perfect crystals at r²SCAN's lattice, which were held at the offset of that bicrystal's grains, and r²SCAN relaxed the 20 Å between them again, in a slab with about 7 Å or more of each. At 1.4 guests per nm², a learned potential proposed the guest's sites, r²SCAN relaxed 5 of them, and the lowest sound one was taken. Every cell was relaxed as a bicrystal with guests at one of its two boundaries, whose grains could part and slide, and then between perfect crystals as the clean one was. The guests are an ordered array, and not a random one. The dilute guest had no moment over 0.1 μB, so no cell has spin.", "tests": "On 15 ordered grain boundaries in 11 conductors, 25 Å of each crystal in the slab changed the resistance by at most 0.5%. Relaxing a region about 10 Å thicker around each of those boundaries changed its resistance by at most 2%. As a second code, SIESTA with TBtrans repeated 200 of our smaller ordered boundaries in PBEsol, on the same structures and by the same formula. Of those, 95 had a guest, and 183 were drawn at random. It gave no result on 2 more. Our DFT code's whole resistance differed from SIESTA's by a median 1.3%, and by at most 20%. In seven null tests, in which the guest was the host's own atom in a shaken supercell, the resistance came within 1.5% of the clean boundary's, and our margin for a real change is twice that. Without the refined run, what the guests add in the main method moved by a median 0.2% of the clean boundary's resistance, and by at most 3%, in 51 cells of 19 cases. A null test at copper's coherent twin was then 3.6% off, so without that run the margin is 7% at a boundary that reflects under a tenth.", "lab_check": "We found no usable measurement of what a known amount of an impurity adds to a boundary's resistance. On elemental metals' clean boundaries this method missed its lab check, as in earlier studies, since real polycrystals resisted up to several times as much.", "the_dilute_site": {"about": "In r²SCAN, PBEsol and RPBE, on r²SCAN's structures, scaled to each method's lattice, at a fixed length and at 0 K. A negative energy favours the boundary over the guest's lowest such site in the bulk. In 20 tests, twice the area moved such an energy by about 0.04 eV on average (3 to 6% of the mean size), and by 0.2 eV at most. The lab check above isn't of these energies.", "sort": "in place of Ti", "distance_from_the_boundary's_plane_A": 0.08}, "by_coverage": [{"guests_per_nm2": 1.4, "guests'_spacing_along_their_rows_and_between_those_A": [8.3, 8.6], "doubts": ["Some of these results are doubtful; see the notes after them."], "results": {"r²SCAN": {"specific_resistance_fOhm_m2": 2.24, "conductance_per_fOhm_m2": 0.2562, "perfect_crystal's_ballistic_conductance_per_fOhm_m2": 0.601, "percent_of_channels_reflected": 57.4, "program's_estimate_of_the_k_sum's_error_in_the_conductance_percent": 0.8}, "PBEsol": {"specific_resistance_fOhm_m2": 2.19, "conductance_per_fOhm_m2": 0.2591, "perfect_crystal's_ballistic_conductance_per_fOhm_m2": 0.601, "percent_of_channels_reflected": 56.9, "program's_estimate_of_the_k_sum's_error_in_the_conductance_percent": 0.8}, "LAK": {"specific_resistance_fOhm_m2": 2.25, "conductance_per_fOhm_m2": 0.2561, "perfect_crystal's_ballistic_conductance_per_fOhm_m2": 0.605, "percent_of_channels_reflected": 57.7, "program's_estimate_of_the_k_sum's_error_in_the_conductance_percent": 0.8}}, "clean_boundary's_specific_resistance_fOhm_m2": {"r²SCAN": 1.67, "PBEsol": 1.66, "LAK": 1.66}, "added_resistance_fOhm_m2": {"r²SCAN": 0.57, "PBEsol": 0.54, "LAK": 0.59}, "added_as_percent_of_the_clean": {"r²SCAN": 34, "PBEsol": 32, "LAK": 36}, "agreement": "All 3 methods with a value have it raise the resistance, by 32% to 36%.", "in_r²SCAN": {"guest's_neighbours_within_1.25_times_its_shortest_bonds_A": {"Ti": [2.45, 2.53], "Si": [2.65, 2.76, 2.86, 2.97, 3.04]}, "widening_over_the_clean_boundary_A": 0.13, "grains'_slide_from_the_start_A": 0.07, "largest_change_in_a_distance_under_3.5_A_from_the_start_A": 0.06, "guest's_Bader_charge_e": -0.74}, "notes_on_the_results": {"doubts": ["In r²SCAN and PBEsol and LAK this cell or the clean one lacks the second, refined self-consistent run, so their difference is less sure."]}}], "the_boundary": {"about": "In r²SCAN, for the clean boundary in the periodic bicrystal. A bond joins unlike atoms within 3.47 Å. An atom is disturbed if its neighbours lie, as a root mean square, over a tenth of the shortest bond from their places in either grain.", "lattice_constants_A": [4.779, 8.228, 8.521], "energy_J_m2": 1.369, "excess_volume_A3_per_A2": 0.21, "repeat's_area_A2": 35.8, "the_boundary's_plane_is": "no mirror or glide plane", "disturbed_atoms_per_nm2": 33.5, "net_bonds_missing_per_nm2": 5.6, "shortest_distances_A": {"bicrystal": {"Si–Si": 2.27, "Si–Ti": 2.44, "Ti–Ti": 3.12}, "bulk": {"Si–Si": 2.52, "Si–Ti": 2.55, "Ti–Ti": 3.19}}}, "structure_at_1.4_guests_per_nm2": {"guest's_place_among_the_atoms_between_counted_from_0": 51, "repeat_in_the_plane_A": [[9.5151, 0.0, 0.0], [3.6002, 7.5218, 0.0]], "lower_crystal": {"fills_the_heights_below_A": 4.007, "vectors_A": [[-4.7576, 0.0, 0.0], [1.1574, -7.5218, 0.0], [-2.3574, 3.4055, 2.3408]], "atoms_A": [["Ti", -3.55, 2.736, 13.663], ["Ti", -2.372, 2.24, 10.737], ["Si", -0.037, 1.191, 7.431], ["Si", -2.349, 2.298, 8.191], ["Si", 0.03, 1.091, 9.947], ["Si", -4.773, 3.39, 11.527]]}, "atoms_between_A": [["Ti", 3.565, 4.159, 4.299], ["Ti", 8.323, 4.16, 4.301], ["Si", 5.901, 0.691, 4.503], ["Si", 1.145, 0.692, 4.501], ["Si", 5.924, 5.307, 5.082], ["Si", 10.674, 5.31, 5.092], ["Si", 8.339, 1.802, 5.253], ["Si", 3.586, 1.801, 5.256], ["Si", 3.611, 6.415, 5.845], ["Si", 8.369, 6.413, 5.858], ["Ti", 5.945, 2.953, 6.05], ["Ti", 10.703, 2.954, 6.054], ["Ti", 7.128, 0.037, 6.635], ["Ti", 2.37, 0.041, 6.636], ["Si", 3.532, 4.107, 6.847], ["Si", 8.311, 4.103, 6.848], ["Si", 9.484, 1.183, 7.404], ["Si", 4.72, 1.183, 7.417], ["Si", 5.976, 5.209, 7.594], ["Si", 10.749, 5.2, 7.624], ["Si", 7.167, 2.282, 8.172], ["Si", 2.409, 2.306, 8.187], ["Ti", 3.573, 6.359, 8.389], ["Ti", 8.362, 6.353, 8.413], ["Ti", 4.758, 3.447, 8.971], ["Ti", 9.516, 3.461, 9.014], ["Si", 5.952, 7.507, 9.171], ["Si", 10.687, 7.488, 9.191], ["Si", 7.146, 4.581, 9.717], ["Si", 2.315, 4.625, 9.833], ["Si", 9.531, 1.1, 9.898], ["Si", 4.812, 1.075, 9.924], ["Si", 4.811, 5.707, 10.482], ["Ti", 7.15, 2.255, 10.697], ["Si", 9.521, 5.732, 10.703], ["Ti", 2.411, 2.241, 10.729], ["Ti", 11.974, 6.828, 11.321], ["Ti", 7.123, 6.851, 11.358], ["Si", 4.734, 3.449, 11.544], ["Si", 9.568, 3.439, 11.608], ["Si", 1.155, 0.453, 12.006], ["Si", 6.009, 0.378, 12.016], ["Si", 7.041, 4.403, 12.186], ["Si", 2.486, 4.395, 12.455], ["Si", 3.857, 1.515, 12.651], ["Si", 8.473, 1.541, 12.661], ["Ti", 4.78, 5.57, 12.996], ["Ti", 6.05, 2.569, 13.776], ["Si", 11.974, 6.626, 13.787], ["Ti", 1.302, 2.527, 13.822], ["Si", 6.221, 7.38, 13.956], ["Cl", 8.667, 5.934, 14.25], ["Si", 8.416, 1.591, 14.928], ["Si", 3.929, 1.571, 14.98], ["Si", 10.905, 4.779, 15.07], ["Si", 6.023, 4.876, 15.094], ["Si", 6.177, 0.589, 15.533], ["Si", 1.058, 0.517, 15.571], ["Ti", 8.481, 4.004, 15.739], ["Ti", 3.741, 3.914, 15.745], ["Ti", 12.06, 6.776, 16.276], ["Ti", 7.439, 6.787, 16.284], ["Si", 6.131, 2.793, 16.529], ["Si", 1.424, 2.707, 16.533], ["Si", 4.938, 5.672, 17.131], ["Si", 9.784, 5.626, 17.2], ["Si", 8.424, 1.636, 17.383], ["Si", 3.655, 1.631, 17.395], ["Si", 2.527, 4.534, 17.899], ["Si", 7.312, 4.539, 17.916], ["Ti", 6.081, 0.519, 18.067], ["Ti", 1.323, 0.515, 18.08], ["Ti", 9.692, 3.405, 18.683], ["Ti", 4.918, 3.42, 18.691], ["Si", 12.1, 6.861, 18.87], ["Si", 7.342, 6.858, 18.875], ["Si", 7.296, 2.261, 19.502], ["Si", 2.54, 2.26, 19.516], ["Si", 4.887, 5.765, 19.656], ["Si", 9.639, 5.756, 19.676], ["Si", 4.865, 1.152, 20.231], ["Si", 9.621, 1.155, 20.234], ["Ti", 2.535, 4.625, 20.442], ["Ti", 7.288, 4.624, 20.446], ["Ti", 7.27, 0.003, 21.02], ["Ti", 2.515, 0.003, 21.02], ["Si", 9.694, 3.464, 21.233], ["Si", 4.936, 3.461, 21.233], ["Si", 3.756, 6.378, 21.818], ["Si", 8.509, 6.377, 21.826], ["Si", 7.246, 2.356, 22.005], ["Si", 2.488, 2.356, 22.007], ["Si", 6.062, 5.269, 22.576], ["Si", 10.827, 5.266, 22.577], ["Ti", 9.649, 1.21, 22.775], ["Ti", 4.89, 1.21, 22.775], ["Ti", 8.468, 4.122, 23.365], ["Ti", 3.71, 4.122, 23.364], ["Si", 2.534, 0.064, 23.572], ["Si", 7.29, 0.064, 23.57], ["Si", 6.106, 2.971, 24.161], ["Si", 10.864, 2.971, 24.163], ["Si", 3.688, 6.48, 24.332], ["Si", 8.446, 6.479, 24.334]], "upper_crystal": {"fills_the_heights_above_A": 24.624, "vectors_A": [[4.7576, 0.0, 0.0], [-1.1574, 7.5218, 0.0], [2.3574, -3.4055, 2.3408]], "atoms_A": [["Ti", -1.047, 4.121, 23.366], ["Ti", -2.226, 4.617, 20.44], ["Si", -4.561, 5.666, 17.133], ["Si", -2.248, 4.56, 17.894], ["Si", -4.627, 5.766, 19.65], ["Si", 0.176, 3.468, 21.23]]}}, "run_times": ["r²SCAN relaxation between two leads, in our DFT code (88 atoms): 13 s on one H200.", "r²SCAN relaxation of a bicrystal and its third vector, in our DFT code, 2 runs (144 atoms): 223 to 259 s each on 32 vCPUs (AMD EPYC 9755).", "r²SCAN relaxation between two leads, in our DFT code (176 atoms): 311 s on 32 vCPUs (AMD EPYC 9755).", "r²SCAN transmission in our DFT code, 2 runs (128 to 256 atoms): 2,066 to 3,832 s each on 32 vCPUs (AMD EPYC 9755, Intel Xeon).", "PBEsol transmission in our DFT code, 2 runs (128 to 256 atoms): 2,502 to 5,536 s each on 32 vCPUs (Intel Xeon).", "LAK transmission in our DFT code, 2 runs (128 to 256 atoms): 3,132 to 7,050 s each on 32 vCPUs (AMD EPYC 9755, Intel Xeon)."]}